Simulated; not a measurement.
{"material": "amorphous SiO₂/largely crystalline HfO₂ with an oxide layer of 75% Tl and 25% La", "family": "dipole layers between amorphous silica and largely crystalline hafnia", "design": {"dopant": "Tl", "codopant": "La", "share": 25}, "added_cations_1e14_per_cm2": {"La": 1.81, "Tl": 5.44}, "method": "Learned potentials made this structure. NEP89 quenched the two films, and PET-MAD relaxed them, and then, with every mass set to 25 u, melted the middle of the stack at 5000 K, held it at 3200 K for 4.5 ps, cooled it to 1400 K in 9 ps and then to 100 K, and relaxed it. r²SCAN at 500 eV (PAW, Γ point, dipole correction) then relaxed it for up to 12 steps, towards 0.12 eV/Å. Atoms tagged 0 stayed where the potentials put them, and those tagged 2 moved as one body. The undoped stacks' and crystalline oxides' values were calculated beforehand in the DFT code, with the same PAW files. A threshold shift is the vacuum step of a blank, which is the same stack with a layer of HfO₂, less this stack's.", "check_against_measurements": "This method missed its check: for six elements, differences between mean shifts were 0.32 V off, where 0.25 was allowed and predicting no change gives 0.44. That supports a large change's direction, and not its size. The other quantities are unchecked. No measured shift was compared for Tl.", "limits": "There is no silicon channel, gate metal or fixed charge, and the layer was put at the interface by hand. The potentials have no explicit long-range electrostatics. PET-MAD's energies favour large dipoles more than r²SCAN's do, so it probably exaggerates differences between layers. The slab's free faces can set its gap. The melt's height is fixed by an assumed volume for each oxide, which the added thickness mostly repeats.", "note": "This is one small glass. Its step scatters from glass to glass by 0.6 to 1.2 V, depending on the layer, so only the mean of many is a prediction. A state's shares are as the DFT code divides it among the atoms, and another division would give other shares.", "zero_of_the_shifts": "The blank only adds HfO₂ to HfO₂, which should shift nothing, yet its vacuum step lies 0.26 ± 0.05 V from that of the stack with no layer, for an unknown cause. So the zero of these shifts is unsure by about that much, and those from the blank were mostly more negative than the measured ones.", "threshold_shift_of_all_cells_V": {"mean": -1.09, "standard_error": 0.087, "cells": 125, "mean_from_the_stack_with_no_layer": -0.82}, "r2SCAN": {"vacuum_step_hafnia_less_silica_eV": -1.162, "slab_gap_eV": 3.412, "highest_filled_state_shares": {"Si": 0.01, "O": 0.59, "Hf": 0.03, "Tl": 0.35, "La": 0.01}, "lowest_empty_state_shares": {"Si": 0.0, "O": 0.39, "Hf": 0.14, "Tl": 0.42, "La": 0.05}, "threshold_shift_V": -0.691, "largest_force_left_eV_per_angstrom": 0.203, "dopants": {"La": {"effective_coordination_number": 4.65, "oxygen_bond_angstrom": 2.361, "share_of_its_oxygens_on_Si": 0.18, "share_of_its_oxygens_on_Hf": 0.82}, "Tl": {"effective_coordination_number": 3.19, "oxygen_bond_angstrom": 2.571, "share_of_its_oxygens_on_Si": 0.26, "share_of_its_oxygens_on_Hf": 0.79}}, "Si_O_Si_bridges": 45, "oxygens_on_one_Si": 6, "O_O_bonds": 0}, "structure_from_the_learned_potentials": {"cell_angstrom": [10.5, 10.5, 29.0], "elements": "Si Si Si O O O O O Si O O O O O O O O O Si O Si O O O Si O O O O O Si O Si O O Si Si O Si Si Si O O O Si O O O Si O O Si O Si Si O O O O O O O O Si O O O Si Si O Si Si Hf O O Hf Hf O Hf O O O O O O Hf O Hf O Hf Hf O O Hf Hf O O O O Hf O O Hf O O O O Hf Hf Hf O Hf O O O O O Hf O O O O O Hf O Hf Hf O Hf O O O Hf O Hf O O O O O Hf O O O Tl O O Tl La O O Tl Tl O La Tl Tl O", "tags": "10100011001001011011010010101011010110001111011001101101000110010101100012212221222112122222121212221112112111221111212111212122111122222121112111111111111111", "positions_angstrom": [[4.861, 8.208, 11.224], [5.356, 6.507, 5.778], [5.449, 1.734, 9.114], [4.18, 5.397, 5.617], [1.628, 4.806, 5.545], [1.114, 8.47, 7.712], [4.543, 2.63, 10.119], [2.64, 5.688, 12.405], [8.049, 5.33, 5.99], [6.78, 2.412, 8.442], [10.36, 1.038, 10.653], [6.089, 2.103, 5.926], [2.906, 4.525, 7.841], [9.371, 1.136, 13.28], [0.042, 10.028, 5.913], [8.69, 2.855, 11.309], [5.015, 6.869, 12.131], [6.75, 5.894, 5.184], [3.001, 5.591, 9.07], [5.813, 9.31, 11.919], [1.043, 8.726, 6.12], [5.46, 7.979, 9.722], [2.514, 9.02, 5.56], [9.442, 9.755, 8.246], [0.646, 1.748, 9.412], [4.476, 9.098, 7.464], [3.276, 8.511, 11.068], [7.927, 3.803, 6.498], [1.848, 9.934, 12.62], [8.487, 1.21, 6.695], [9.606, 3.964, 10.558], [3.406, 1.492, 12.208], [0.017, 8.71, 8.87], [10.48, 4.785, 11.721], [3.513, 2.834, 5.904], [2.832, 0.496, 13.368], [9.124, 1.28, 11.692], [0.571, 7.324, 5.459], [4.574, 1.642, 6.277], [4.758, 7.742, 8.298], [3.13, 2.282, 10.83], [0.153, 3.288, 9.531], [5.886, 0.426, 9.932], [4.16, 10.443, 14.104], [0.358, 5.767, 5.898], [2.216, 1.508, 9.726], [0.874, 9.203, 10.14], [5.62, 6.753, 7.36], [9.351, 6.058, 8.424], [1.609, 5.692, 9.905], [8.847, 5.049, 9.613], [4.083, 9.208, 5.883], [4.117, 5.298, 10.23], [1.566, 4.999, 11.375], [9.804, 0.37, 7.117], [9.644, 7.41, 9.27], [4.896, 7.964, 5.159], [0.142, 5.61, 7.519], [4.504, 1.344, 7.882], [8.111, 0.058, 11.259], [2.225, 3.525, 11.276], [0.369, 1.413, 7.822], [4.37, 0.25, 5.459], [4.234, 5.457, 11.878], [9.456, 5.36, 5.163], [0.835, 7.599, 12.119], [3.315, 7.041, 8.464], [1.712, 8.778, 11.485], [6.484, 0.214, 11.429], [8.207, 6.273, 7.31], [3.06, 4.377, 6.218], [7.349, 2.369, 6.906], [6.429, 7.873, 18.739], [9.85, 5.164, 23.785], [6.354, 7.971, 23.841], [7.936, 0.048, 19.677], [1.104, 9.122, 23.41], [9.852, 10.414, 23.786], [8.101, 3.871, 23.414], [4.718, 6.984, 17.976], [1.102, 7.652, 22.019], [1.101, 5.127, 21.827], [2.851, 5.164, 23.781], [0.956, 3.47, 18.986], [6.289, 1.206, 20.11], [2.852, 1.288, 22.311], [10.042, 10.013, 15.837], [8.104, 9.121, 23.414], [6.349, 2.721, 23.842], [6.351, 1.285, 22.316], [1.102, 3.872, 23.409], [8.1, 2.4, 22.028], [8.584, 3.651, 18.804], [2.853, 6.538, 22.311], [8.102, 5.353, 19.61], [4.611, 10.377, 21.828], [5.836, 4.786, 15.565], [2.853, 7.974, 23.836], [4.608, 5.128, 21.829], [4.603, 3.872, 23.411], [2.71, 6.268, 19.951], [6.844, 0.498, 15.416], [1.419, 10.179, 19.761], [8.103, 7.651, 22.025], [8.255, 8.88, 18.677], [8.325, 1.058, 17.962], [8.101, 5.124, 21.831], [4.89, 6.417, 16.049], [8.83, 1.12, 15.217], [1.573, 0.214, 16.263], [4.605, 7.652, 22.023], [9.85, 1.286, 22.314], [2.98, 6.363, 16.149], [9.85, 0.892, 20.13], [0.946, 6.199, 17.853], [6.404, 6.323, 20.168], [8.102, 10.375, 21.831], [5.161, 10.039, 15.859], [6.352, 5.162, 23.788], [2.993, 0.994, 20.21], [1.851, 8.762, 16.621], [1.902, 1.207, 14.493], [1.101, 10.377, 21.827], [10.007, 2.193, 18.343], [9.855, 7.973, 23.837], [4.689, 10.368, 19.688], [4.606, 9.122, 23.412], [1.1, 2.401, 22.02], [1.007, 5.287, 19.627], [5.578, 8.135, 15.461], [3.552, 0.499, 16.681], [9.79, 6.213, 20.17], [6.354, 6.535, 22.315], [4.603, 2.402, 22.022], [9.852, 6.536, 22.313], [6.353, 10.412, 23.79], [2.854, 10.414, 23.78], [6.308, 1.435, 12.413], [2.85, 2.724, 23.835], [7.858, 2.895, 15.046], [2.565, 7.473, 18.044], [1.034, 0.734, 18.129], [9.853, 2.723, 23.838], [3.166, 9.059, 19.324], [6.45, 2.535, 17.502], [6.232, 9.108, 20.276], [10.296, 2.181, 16.331], [1.593, 3.796, 15.63], [5.692, 2.694, 14.088], [5.601, 9.699, 17.918], [4.92, 4.282, 12.664], [1.094, 7.026, 14.438], [8.238, 5.122, 15.334], [0.717, 8.497, 19.035], [9.842, 8.065, 17.266], [4.443, 4.348, 19.599], [8.872, 7.648, 11.889], [7.8, 6.453, 17.959]]}, "structure_after_r2SCAN": {"cell_angstrom": [10.5, 10.5, 29.0], "elements": "Si Si Si O O O O O Si O O O O O O O O O Si O Si O O O Si O O O O O Si O Si O O Si Si O Si Si Si O O O Si O O O Si O O Si O Si Si O O O O O O O O Si O O O Si Si O Si Si Hf O O Hf Hf O Hf O O O O O O Hf O Hf O Hf Hf O O Hf Hf O O O O Hf O O Hf O O O O Hf Hf Hf O Hf O O O O O Hf O O O O O Hf O Hf Hf O Hf O O O Hf O Hf O O O O O Hf O O O Tl O O Tl La O O Tl Tl O La Tl Tl O", "tags": "10100011001001011011010010101011010110001111011001101101000110010101100012212221222112122222121212221112112111221111212111212122111122222121112111111111111111", "positions_angstrom": [[4.882, 8.227, 11.219], [5.356, 6.507, 5.778], [5.456, 1.727, 9.11], [4.18, 5.397, 5.617], [1.628, 4.806, 5.545], [1.114, 8.47, 7.712], [4.555, 2.629, 10.111], [2.708, 5.665, 12.378], [8.049, 5.33, 5.99], [6.78, 2.412, 8.442], [10.393, 1.07, 10.665], [6.089, 2.103, 5.926], [2.906, 4.525, 7.841], [9.368, 1.208, 13.284], [0.042, 10.028, 5.913], [8.696, 2.867, 11.278], [5.039, 6.88, 12.111], [6.75, 5.894, 5.184], [3.021, 5.585, 9.058], [5.86, 9.309, 11.903], [1.043, 8.726, 6.12], [5.464, 7.984, 9.715], [2.514, 9.02, 5.56], [9.442, 9.755, 8.246], [0.652, 1.765, 9.399], [4.476, 9.098, 7.464], [3.299, 8.552, 11.078], [7.927, 3.803, 6.498], [1.691, 9.873, 12.567], [8.487, 1.21, 6.695], [9.62, 3.969, 10.535], [3.395, 1.368, 12.106], [0.017, 8.71, 8.87], [10.506, 4.764, 11.705], [3.513, 2.834, 5.904], [2.752, 0.395, 13.238], [9.138, 1.302, 11.694], [0.571, 7.324, 5.459], [4.574, 1.642, 6.277], [4.758, 7.742, 8.298], [3.132, 2.269, 10.794], [0.157, 3.304, 9.495], [5.911, 0.412, 9.906], [3.981, 10.191, 13.982], [0.358, 5.767, 5.898], [2.226, 1.538, 9.665], [0.873, 9.21, 10.124], [5.62, 6.753, 7.36], [9.351, 6.058, 8.424], [1.633, 5.657, 9.888], [8.844, 5.055, 9.612], [4.083, 9.208, 5.883], [4.158, 5.294, 10.19], [1.598, 5.011, 11.372], [9.804, 0.37, 7.117], [9.648, 7.41, 9.262], [4.896, 7.964, 5.159], [0.142, 5.61, 7.519], [4.504, 1.344, 7.882], [8.147, 0.067, 11.252], [2.233, 3.5, 11.313], [0.369, 1.413, 7.822], [4.37, 0.25, 5.459], [4.281, 5.463, 11.828], [9.456, 5.36, 5.163], [0.894, 7.451, 11.99], [3.315, 7.041, 8.464], [1.705, 8.708, 11.438], [6.518, 0.212, 11.401], [8.207, 6.273, 7.31], [3.06, 4.377, 6.218], [7.349, 2.369, 6.906], [6.309, 7.868, 18.521], [9.696, 5.174, 23.555], [6.2, 7.981, 23.61], [7.786, 0.058, 19.416], [0.95, 9.132, 23.179], [9.698, 10.424, 23.556], [7.947, 3.881, 23.184], [4.585, 6.947, 17.776], [0.948, 7.662, 21.789], [0.946, 5.138, 21.597], [2.697, 5.174, 23.55], [0.804, 3.445, 18.909], [6.156, 1.226, 19.865], [2.698, 1.298, 22.08], [9.91, 9.951, 15.671], [7.95, 9.131, 23.184], [6.195, 2.731, 23.611], [6.197, 1.295, 22.086], [0.948, 3.882, 23.178], [7.946, 2.41, 21.797], [8.461, 3.611, 18.617], [2.699, 6.548, 22.08], [7.959, 5.323, 19.401], [4.456, 10.387, 21.598], [5.784, 4.781, 15.453], [2.699, 7.984, 23.606], [4.453, 5.138, 21.599], [4.448, 3.882, 23.181], [2.571, 6.274, 19.747], [6.651, 0.552, 15.257], [1.334, 10.096, 19.575], [7.949, 7.661, 21.794], [8.127, 8.88, 18.452], [8.246, 1.034, 17.634], [7.947, 5.135, 21.6], [4.8, 6.407, 15.854], [8.681, 1.063, 15.239], [1.44, 0.256, 16.118], [4.451, 7.662, 21.792], [9.696, 1.296, 22.083], [2.893, 6.459, 15.875], [9.648, 0.935, 19.907], [0.861, 6.164, 17.616], [6.272, 6.33, 19.942], [7.947, 10.386, 21.601], [5.042, 10.01, 15.72], [6.197, 5.172, 23.558], [2.854, 0.978, 19.989], [1.7, 8.784, 16.452], [1.879, 1.232, 14.324], [0.946, 10.387, 21.596], [9.94, 2.188, 18.178], [9.701, 7.983, 23.607], [4.554, 10.384, 19.471], [4.452, 9.132, 23.181], [0.946, 2.411, 21.789], [0.866, 5.297, 19.405], [5.602, 8.114, 15.425], [3.424, 0.463, 16.536], [9.634, 6.207, 19.93], [6.199, 6.545, 22.084], [4.449, 2.412, 21.791], [9.697, 6.547, 22.082], [6.198, 10.422, 23.559], [2.699, 10.424, 23.549], [6.316, 1.442, 12.362], [2.696, 2.734, 23.604], [7.868, 2.92, 15.044], [2.449, 7.46, 17.819], [0.9, 0.676, 18.001], [9.698, 2.733, 23.608], [3.066, 9.038, 19.107], [6.338, 2.629, 17.371], [6.102, 9.108, 20.057], [10.338, 2.042, 16.159], [0.799, 3.459, 14.367], [5.708, 2.729, 14.034], [5.516, 9.714, 17.736], [4.993, 4.29, 12.582], [1.06, 6.995, 14.414], [8.154, 5.197, 15.238], [0.618, 8.426, 18.849], [9.736, 8.02, 17.075], [4.285, 4.417, 19.341], [8.91, 7.636, 11.918], [7.673, 6.417, 17.746]]}, "run_times": ["melt and quench of 2 cells with the learned potential PET-MAD, 64 runs (158 atoms): 2,806 to 4,915 s each on 4 vCPUs (AMD EPYC, Intel Xeon).", "r²SCAN relaxation, 125 runs (158 atoms): 82 to 870 s each on 16 vCPUs (AMD EPYC, Intel Xeon).", "HSE06 single point, 4 runs (158 atoms): 416 to 994 s each on 16 vCPUs (AMD EPYC, Intel Xeon)."]}